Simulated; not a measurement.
{"formula": "Ag2HgGeTeSe3", "space_group": "Cm", "property": "surface energy and work function", "of": {"face": "(1 1 0)", "terminations": ["half a plane of Hg, with Te at 0.66 Å beneath it as cut", "half a plane of Hg, with Se at 1.05 Å beneath it as cut"]}, "method": {"name": "r²SCAN+rVV10 on a slab", "program": "dft", "known_error": "In our r²SCAN tests, work functions were 0.2 eV too low on average and up to 0.7 (37 faces of 16 crystals), and five elements' mean surface energies within 21% of measurement; compounds' are untested."}, "notes": ["The surface stress is rough: in our test on one face of a metal, it went from 0.8 to 1.9 N/m with the mesh and the thickness.", "The cut leaves half of one plane on each side, and a face that ends in a whole plane can have very different values.", "The cut breaks 3.7 Hg–Se (2.72 to 2.78 Å), 2.5 Ag–Se (2.59 Å), 2.5 Ag–Te (2.80 Å) and 1.2 Hg–Te (2.76 Å) bonds per nm², for the two new faces together.", "The slab's two sides differ, so its energy and stress are their means, and any pair of numbers is in the order of the terminations.", "The slab is bare and stoichiometric. A learned potential (PET-OMat) chose its cut and starting positions, from which r²SCAN+rVV10 relaxed it, with its middle held. A reconstruction may have been missed, and no other thickness was tried.", "The values leave out spin–orbit coupling.", "The remaining notes are on the crystal's structure and ground state.", "r²SCAN+rVV10 puts Cu's and Ag's filled d levels too high, so such a compound's gap is typically 0.6 to 1.1 eV too narrow, and can close."], "caution": "Some of these results are doubtful; see the notes after them.", "values": {"mean_surface_energy_J_per_m2": 0.37, "work_function_eV": null, "mean_tensile_surface_stress_averaged_over_directions_N_per_m": 0.1, "outer_atoms_move_out_from_slab_middle_A": [{"Hg": -0.99}, {"Hg": -1.39}]}, "structure": {"cell": {"a": 8.58, "b": 8.348, "c": 7.34, "beta": 124.38}, "sites": [["Ag", "4b", 0, 0.2219, 0], ["Hg", "2a", 0.4382, 0, 0.4843], ["Ge", "2a", 0.9499, 0, 0.4815], ["Te", "2a", 0.3164, 0, 0.7618], ["Se", "2a", 0.8292, 0, 0.7017], ["Se", "4b", 0.3602, 0.2722, 0.2441]], "relaxed_in": "r²SCAN+rVV10", "starting_structure": "a calculated one from the Open Quantum Materials Database", "slab": {"atoms": 48, "thickness_A": 16.2, "surface_cell": {"a": 7.34, "b": 11.23, "gamma": 102.8}}}, "ground_state": {"method": "r²SCAN+rVV10", "program": "dft", "energy_above_hull_meV_per_atom": 30, "magnetic_order": "none"}, "notes_on_the_results": {"notes": ["The crystal has next to no gap, but the slab has one of 0.57 eV, and its Fermi level is taken at the middle of that. So its levels are unreliable, and aren't given as values.", "Relaxing moves Hg atoms by up to 1.6 Å, so the values are of a face that has rearranged, and may no longer end as it was cut.", "The atoms of so soft a crystal can stay where the learned potential left them, with forces under the limit, so the outer atoms' moves are unsure.", "Another cut of this face gives 0.47 J/m², as the mean of its two sides.", "The remaining notes are on the crystal's structure and ground state.", "The crystal's relaxation moved far from the starting structure."]}, "run_times": {"this_property": ["The learned potential PET-OMat, first guess at the structure, which DFT may not use (8 atoms): 10 s on 4 vCPUs (AMD EPYC).", "The learned potential PET-OMat, screening and relaxations of candidate slabs, 3 runs (at most 112 atoms): from 53 s (1 face) to 3.6 min (13 faces) on 16 vCPUs (Intel Xeon), summing to 5.6 min.", "r²SCAN+rVV10 relaxation in a fixed cell, 4 runs (cell with vacuum): from 2.8 min (24 atoms, 49 k-points, 8 steps) to 7.6 min (48 atoms, 20 k-points, 9 steps) on 16 vCPUs (AMD EPYC), summing to 21 min.", "r²SCAN+rVV10 single point, 7 runs: from 42 s (8 atoms, 1,100 k-points) to 4.4 min (48 atoms, 40 k-points, cell with vacuum) on 16 vCPUs (AMD EPYC), summing to 21 min.", "r²SCAN+rVV10 single point with band energies, 3 runs (cell with vacuum): from 2.9 min (24 atoms, 100 k-points, bands at 38 k-points) to 5.9 min (48 atoms, 40 k-points, bands at 17 k-points) on 16 vCPUs (AMD EPYC), summing to 14 min.", "Together these used 16 vCPU-hours.", "These runs were for 4 cuts of its faces together."]}}